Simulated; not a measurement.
{"film": "amorphous Ga₂O₃", "defect": "one added H", "method": "Plane-wave PAW DFT in VASP 6.6.1, with the potentials In_d, Ga_d_GW, Zn, O and H, at 450 eV, in a periodic amorphous cell of about 72 metal atoms, made self-consistent at the one k-point (¼, ¼, ¼). Each run begins with a rough one in PBEsol, which in a charged cell gives a BRMIX warning, as it starts from neutral atoms. Every run is a single point at a structure that r²SCAN relaxed in our DFT code, in a cell that a learned potential had quenched. A defect's structure is a minimum from a search about one site. It needn't be the lowest there, nor its charge the stable one. The cell has one defect for about 100 O, and a uniform background cancels any charge. Its O are matched to the perfect film's by the least movement, which also names any vacant site, and a distance from the defect is from the nearest of that site and its H. r²SCAN and LAK are meta-GGAs, and HSE06 is a screened hybrid. A shift is a core electron's binding energy, as XPS sees it, less its element's mean in the perfect cell. An initial-state shift has no hole, and is that of the depth of r²SCAN's 1s level, for the metals too. A shift with the hole comes from the cost in total energy of taking an electron from one atom's O 1s, In 3d, Ga 2p or Zn 2p shell and out of the cell, while the valence electrons relax, without spin, and the atoms and the other core electrons are held. That cost less the 1s level's depth is set against its mean over eight O, or two atoms of that metal, drawn at random from the perfect cell, and the difference is added to the initial-state shift. A defect's cell is aligned with the perfect one on the levels of the half of the atoms that lie furthest from the defect. The atoms described are any hydroxyl's O, the nearest metal to any H on metal and, where electrons are trapped, the nearby metal or pair of metals whose spheres gain most s electrons in r²SCAN. Beside an H, those must also match the metals that hold the electrons in our DFT code. If that leaves no O or no metal, the most changed one is added, which is that within 4 Å whose 1s level the defect moves most, up or down. In, Ga and Zn count as bonded to O within 2.65, 2.35 and 2.5 Å, and to H within 2.45, 2.2 and 2.25, and H to O within 1.3.", "film's_making": "The film is modelled by 8 cubic, periodic and stoichiometric cells of 180 atoms, with no surface and no hydrogen of their own. A learned potential cooled each from a melt, at 10 K/ps from 1,900 to 700 K, at no pressure. r²SCAN relaxed the cells to zero pressure, though a cube keeps a shear stress of about 1 GPa, and aged them: it put a vacancy (neutral, and +2) or a proton at each O, or a hydride beside each metal atom, relaxed, undid that and relaxed again, and kept any form that was over 0.04 eV lower with no O–O or metal–metal bond. A wider search can still find lower ones. A sputtered or ALD film isn't made so, and its structure may differ.", "known_errors": "An initial-state shift can have the wrong sign beside a defect: in our first 450 or so defects, r²SCAN's hole added 0.4 to 1.0 eV at a hydroxyl, and took 0.3 to 1.0 eV from a metal with trapped electrons, 0.2 ± 0.1 from a hydride's metal and 0.1 ± 0.2 from an O beside a vacancy. Beside a charged defect that was alone, with no free carriers, the shifts would be roughly 0.2 eV higher for each positive charge and lower for each negative one, which can be 100% of them, and that isn't added. The few drawn atoms leave the zero of the shifts with a hole unsure by about 0.04 eV, or 8% of a shift of 0.5 eV. In five defects' cells, a cutoff of 600 eV or four k-points moved r²SCAN's shifts by at most 0.01 eV, or 2% of their mean size. Between gases, such shifts were within about 5% of those of PySCF with all electrons, though each metal had only two or three gases. No larger cell was tried, and no second code has repeated a film.", "lab_check": "Against hydroxyls' measured O 1s shifts in eight crystalline hydroxides and oxyhydroxides, r²SCAN's were 14% (0.16 eV) off on average, mostly too small, which passes our bar of 25%. LAK's and HSE06's were 12% off. In amorphous InGaZnO₄, ZnGa₂O₄ and ZnAl₂O₄, seven separations of O 1s from a metal's line, less the same in that metal's own oxide, were 92% (0.23 eV) off in r²SCAN, which misses that bar, though the sources themselves scatter by 0.1 to 0.3 eV. The shifts of metal–metal bonds in GaSe and InSe had the right sign and were 33% too small, but are too few for a test. No shift at a vacancy or a hydride was checked.", "series": "XPS shifts: added H atoms in amorphous Ga₂O₃", "cell": {"name": "cell 7, site 166", "atoms_with_no_defect": "Ga72 O108", "side_Å": 12.8, "film's_density_g/cm³": 5.26}, "charge": "−1", "hydrogen_is": "a hydroxyl", "atoms_within_4_Å_of_the_defect_or_described_below,_by_their_numbers_in_this_cell,_xyz_in_Å": "H 180: 0.00 0.00 0.00; O 171: -0.58 0.78 -0.13; O 122: 0.21 -1.63 -0.88; O 164: 1.14 -0.33 1.53; Ga 2: -1.70 0.66 -1.69; Ga 46: -0.09 2.35 0.94; Ga 23: 1.59 -2.10 1.07; Ga 28: 0.02 -0.12 2.91; Ga 42: -1.38 -2.54 -1.08; O 133: 2.71 1.23 -0.87; O 111: -0.44 1.61 2.62; Ga 24: 2.78 0.66 1.22; O 136: -2.50 -1.02 -1.81; O 152: 1.79 2.37 1.33; O 123: 0.33 3.20 -0.71; O 166: -2.43 -2.24 0.48; Ga 19: 1.63 -2.25 -1.88; O 103: -0.04 -2.75 1.96; O 80: 3.26 -1.08 0.58; O 153: -1.74 -0.73 3.01; O 126: -0.99 0.73 -3.42; Ga 7: -1.80 -2.39 2.17; Ga 0: 2.17 2.97 -0.88; Ga 41: -2.88 2.48 -0.84; O 128: 2.05 -3.32 -0.27", "about_this_form": ["Its H is bonded as at charge +1, and metals nearby trap the two further electrons. Except in Ga-rich films with no In, such forms nearly always lie over their site's form at +1 in HSE06, even with the Fermi level at the conduction edge."], "atoms": [{"line": "O 1s of atom 171", "is": "a hydroxyl's O", "neighbours_(and_how_many_O_each_metal_has)": "Ga at 1.92 Å (3 O), Ga at 1.96 Å (5 O); H at 0.978 Å", "from_the_defect_Å": 0.98, "in_the_perfect_film": "Ga at 1.84 Å (4 O), Ga at 1.85 Å (4 O), Ga at 2.04 Å (5 O)", "moved_from_there_Å": 0.95, "initial-state_shift_in_r²SCAN_eV": -0.07, "of_which_the_change_from_the_perfect_film_eV": -0.49, "shift_with_the_hole_eV": {"r²SCAN": 0.34, "LAK": 0.41, "HSE06": 0.3}}, {"line": "Ga 2p of atom 41", "is": "a metal with a share of the trapped electrons", "neighbours": "O at 1.82, 1.92 and 1.95 Å; nearest metal Ga at 2.33 Å", "from_the_defect_Å": 3.89, "in_the_perfect_film": "O at 1.79, 1.84, 1.85 and 1.92 Å; nearest metal Ga at 3.04 Å", "moved_from_there_Å": 0.28, "s_electrons_gained_in_r²SCAN": 0.13, "initial-state_shift_in_r²SCAN_eV": -0.3, "of_which_the_change_from_the_perfect_film_eV": -0.37, "shift_with_the_hole_eV": {"r²SCAN": -0.6, "LAK": -0.65, "HSE06": -0.65}}, {"line": "Ga 2p of atom 2", "is": "a metal with a share of the trapped electrons", "neighbours": "O at 1.87, 1.87 and 1.92 Å; nearest metal Ga at 2.33 Å", "from_the_defect_Å": 2.49, "in_the_perfect_film": "O at 1.84, 1.84, 1.84 and 1.90 Å; nearest metal Ga at 2.77 Å", "moved_from_there_Å": 0.82, "s_electrons_gained_in_r²SCAN": 0.1, "initial-state_shift_in_r²SCAN_eV": -0.34, "of_which_the_change_from_the_perfect_film_eV": -0.51, "shift_with_the_hole_eV": {"r²SCAN": -0.62, "LAK": -0.69, "HSE06": -0.66}}], "other_atoms_within_4_Å": {"columns": "the atom (and its neighbours), its distance from the defect in Å, its initial-state shift in r²SCAN, and the change in that from the perfect film, in eV", "rows": ["O 122 (Ga2, was Ga3) 1.86 -0.80 -1.17", "O 164 (Ga3) 1.94 -0.42 -0.19", "Ga 46 (5 O) 2.53 -0.15 -0.23", "Ga 23 (5 O) 2.84 -0.52 -0.10", "Ga 28 (4 O) 2.91 -0.28 -0.11", "Ga 42 (5 O) 3.09 -0.28 -0.40", "O 133 (Ga3) 3.10 -0.36 -0.17", "O 111 (Ga3) 3.11 -0.55 -0.17", "Ga 24 (6 O) 3.11 -0.65 -0.04", "O 136 (Ga3) 3.25 -0.47 -0.13", "O 152 (Ga4, was Ga3) 3.26 -0.16 -0.03", "O 123 (Ga3) 3.29 -0.29 -0.07", "O 166 (Ga3) 3.34 0.01 -0.12", "Ga 19 (5 O) 3.36 -0.13 -0.40", "O 103 (Ga3) 3.37 -0.55 -0.10", "O 80 (Ga3) 3.48 -0.86 -0.12", "O 153 (Ga3) 3.56 0.18 0.01", "O 126 (Ga3) 3.63 -0.17 -0.50", "Ga 7 (4 O) 3.69 -0.35 -0.04", "Ga 0 (5 O, was 4 O) 3.78 -0.10 -0.05", "O 128 (Ga3) 3.91 -0.20 -0.37"]}, "initial-state_shifts_in_r²SCAN_of_the_cell's_107_O_other_than_a_hydroxyl's": {"mean_change_from_the_perfect_film_of_the_13_within_4_Å_eV": -0.24, "greatest_eV": {"here": 0.91, "at_the_same_sites_in_the_perfect_film": 0.9}, "number_over_+0.8_eV": {"here": 3, "at_the_same_sites_in_the_perfect_film": 2}}, "rough_addition_to_the_shifts_beside_the_defect_if_it_were_alone,_with_no_background_or_free_carriers,_as_a_point_charge_in_the_film's_calculated_static_permittivity_eV": -0.24, "mean_seconds_for_one_hole_on_16_vCPUs,_with_the_last_two_starting_from_r²SCAN's_orbitals": {"the start in PBEsol": 268, "r²SCAN": 383, "LAK": 393, "HSE06": 2580}, "run_times": ["r²SCAN ground state, with core levels and field gradients, in VASP, 2 runs (180 to 181 atoms): 718 to 1,113 s each on 16 vCPUs (AMD EPYC).", "single points with a core hole in r²SCAN, then LAK, then HSE06, in VASP, 3 runs (181 atoms): 3,406 to 3,875 s each on 16 vCPUs (AMD EPYC, Intel Xeon).", "LAK ground state, with core levels and field gradients, in VASP (181 atoms): 703 s on 16 vCPUs (AMD EPYC).", "HSE06 ground state, with core levels and field gradients, in VASP (181 atoms): 3,111 s on 16 vCPUs (AMD EPYC)."]}